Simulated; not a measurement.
{"formula": "WMo3S8", "space_group": "P-6m2", "property": "lattice thermal conductivity", "of": {"temperature_K": 300}, "method": {"name": "the phonons' Boltzmann equation with three-phonon, four-phonon and isotope scattering, and wave-like tunnelling between branches, on forces from r²SCAN+rVV10", "program": "The DFT code, phono3py 4.13 and FourPhonon 1.3, with our own scripts for the force constants", "known_error": "In our test of r²SCAN+rVV10 near 300 K on 14 crystals of layers or chains, and none of molecules, it was typically a factor of 1.4 from the measured value, and mostly too high."}, "notes": ["W and Mo are ordered here on sites with like surroundings, over which a real sample may mix them at random. The conductivity is the ordered model's. Scattering by disorder is left out, so the disordered alloy's may be several times lower, above all where it mixes unlike masses.", "The conductivity is a mean over directions, for the perfect lattice as it is at 0 K, whether or not that survives to this temperature.", "The force constants were fitted to the forces in 90 randomly displaced supercells, with Born charges found by perturbation theory with r²SCAN.", "Across weak bonds the value is the least sure: in three layered crystals, other random supercells moved it by 11 to 24%, and the ratio of the best direction to the worst by up to 37%.", "The strongest bonds set the cubic forces' share, which says little of a loosely held atom.", "The carriers' medians are weighted by the heat that each mode carries, and that of the free path needn't be the product of the other two. These medians follow whichever modes still carry the heat, so more scattering can raise them.", "The carriers' speed along a direction is only its part that way, and the figures that name no direction are of the mean.", "Branches are counted from the lowest at each wavevector.", "The phonons' mesh has 675 wavevectors, and a listed mode's share of the heat is that of all its equivalent wavevectors together. The modes nearest Γ also stand for the longer waves that the mesh misses, so their shares, and those of the lowest frequencies, depend on the mesh.", "The grains' walls are taken to scatter every phonon.", "Wavevectors q are in the reciprocal axes of the conventional cell.", "The values leave out spin–orbit coupling."], "caution": "Some of these results are doubtful; see the notes after them.", "values": {"conductivity_W_per_m_K": 86, "conductivity_by_axis_W_per_m_K": {"a": 130, "b": 130, "c": 1.4}, "isotopically_pure_conductivity_W_per_m_K": 110, "conductivity_in_100_nm_grains_W_per_m_K": 28, "lattice_thermal_diffusivity_mm2_per_s": 45, "isochoric_heat_capacity_MJ_per_m3_K": 1.92, "heat_carriers": {"median_free_path_nm": 220, "median_speed_km_per_s": 3.4, "median_lifetime_ps": 49, "percent_of_heat_capacity_that_carries_half_the_heat": 5.2}, "heat_carriers_along_the_best_direction": {"median_speed_km_per_s": 2.9, "median_lifetime_ps": 48, "percent_of_heat_capacity_that_carries_half_the_heat": 3.1}, "heat_carriers_along_the_worst_direction": {"median_speed_km_per_s": 1.6, "median_lifetime_ps": 100, "percent_of_heat_capacity_that_carries_half_the_heat": 0.06}, "frequency_below_which_heat_is_carried_cm-1": {"50%": 108, "90%": 159}, "percent_of_heat_by_frequency_cm-1": {"0 to 60": 17, "60 to 80": 13, "80 to 100": 16, "100 to 120": 19, "120 to 140": 16, "140 to 160": 9, "160 to 180": 6, "over 180": 4}, "percent_of_heat_by_branch": {"1": 12, "2": 8, "3": 7, "4": 6, "5": 11, "6": 6, "7 to 36": 50}, "modes_that_carry_the_most_heat": [{"branch": 10, "at": "q = (1/15, 0, 1/3)", "equivalent_wavevectors": 12, "frequency_cm-1": 56, "speed_km_per_s": 6.5, "lifetime_ps": 64, "percent_of_heat": 2.1}, {"branch": 9, "at": "q = (2/15, 1/15, 1/3)", "equivalent_wavevectors": 24, "frequency_cm-1": 112, "speed_km_per_s": 3.9, "lifetime_ps": 79, "percent_of_heat": 1.8}, {"branch": 9, "at": "q = (1/15, 1/15, 1/3)", "equivalent_wavevectors": 12, "frequency_cm-1": 80, "speed_km_per_s": 4.8, "lifetime_ps": 95, "percent_of_heat": 1.5}, {"branch": 9, "at": "q = (2/15, 0, 1/3)", "equivalent_wavevectors": 12, "frequency_cm-1": 91, "speed_km_per_s": 4.7, "lifetime_ps": 120, "percent_of_heat": 1.4}, {"branch": 5, "at": "q = (2/15, 1/15, 1/3)", "equivalent_wavevectors": 24, "frequency_cm-1": 77, "speed_km_per_s": 3.1, "lifetime_ps": 97, "percent_of_heat": 1.3}, {"branch": 5, "at": "q = (1/5, 2/15, 1/3)", "equivalent_wavevectors": 24, "frequency_cm-1": 119, "speed_km_per_s": 2.7, "lifetime_ps": 160, "percent_of_heat": 1.3}, {"branch": 8, "at": "q = (1/15, 0, 0)", "equivalent_wavevectors": 6, "frequency_cm-1": 50, "speed_km_per_s": 5.3, "lifetime_ps": 72, "percent_of_heat": 1.2}, {"branch": 11, "at": "q = (1/15, 0, 1/3)", "equivalent_wavevectors": 12, "frequency_cm-1": 59, "speed_km_per_s": 5.9, "lifetime_ps": 61, "percent_of_heat": 1.2}], "heat_capacity_weighted_anharmonic_linewidth_percent_of_frequency": 0.17, "cubic_forces_at_classical_thermal_displacements_percent_of_harmonic": 12, "four_phonon_percent_of_heat_carrying_phonons_scattering": 3, "tunnelling_percent_of_conductivity": 0}, "structure": {"cell": {"a": 3.172, "c": 24.897}, "sites": [["W", "1a", 0, 0, 0], ["Mo", "1b", 0, 0, 0.5], ["Mo", "2h", "1/3", "2/3", 0.2503], ["S", "2g", 0, 0, 0.1878], ["S", "2g", 0, 0, 0.3128], ["S", "2h", "1/3", "2/3", 0.0627], ["S", "2h", "1/3", "2/3", 0.4375]], "relaxed_in": "r²SCAN+rVV10", "starting_structure": "a calculated one from the Alexandria database"}, "ground_state": {"method": "r²SCAN+rVV10", "program": "dft", "energy_above_hull_meV_per_atom": 0, "magnetic_order": "none"}, "notes_on_the_results": {"notes": ["The conductivity would be 5% higher without four-phonon scattering, and 26% lower in the relaxation-time approximation.", "Our own correction for the longest sound waves, which phono3py's mesh samples poorly, gives 3% of the conductivity.", "In its harmonic spectrum, by frozen waves, a mode at Γ or on the zone's boundary is too soft, beside the calculation's noise, to be sure of its frequency or that it's real.", "The remaining notes are on the crystal's structure and ground state.", "The crystal's relaxation began in space group P3m1 with 12 atoms in the primitive cell, and ended within 0.03 Å of the higher symmetry of space group P-6m2.", "At its size, the gap in r²SCAN+rVV10 is typically 20 to 40% too narrow, by our tests, and can be under half the real one."]}, "run_times": {"this_property": ["Drawing of randomly displaced supercells: 1 s on 4 vCPUs (Intel Xeon).", "r²SCAN+rVV10 single point, 94 runs: from 6 s (36 atoms, 9 k-points) to 25 s (48 atoms, 9 k-points) on 16 vCPUs, summing to 20 min.", "r²SCAN DFPT permittivity and Born charges with their ground state (12 atoms, 162 k-points, 162-point k-mesh for the density and further k-points of its own for the field's response): 25 s on 16 vCPUs (AMD EPYC).", "phono3py and FourPhonon, phonon Boltzmann transport with three-phonon scattering and randomly sampled four-phonon processes, after a fit of force constants to given forces (12 atoms, 675 three-phonon q-points): 4.0 min on 16 vCPUs (AMD EPYC).", "Together these used 6.4 vCPU-hours."]}}